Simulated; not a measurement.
{"film": "amorphous InGaZnO₄", "defect": "one added H", "method": "Plane-wave PAW DFT in VASP 6.6.1, with the potentials In_d, Ga_d_GW, Zn, O and H, at 450 eV, in a periodic amorphous cell of about 72 metal atoms, made self-consistent at the one k-point (¼, ¼, ¼). Each run begins with a rough one in PBEsol, which in a charged cell gives a BRMIX warning, as it starts from neutral atoms. Every run is a single point at a structure that r²SCAN relaxed in our DFT code, in a cell that a learned potential had quenched. A defect's structure is a minimum from a search about one site. It needn't be the lowest there, nor its charge the stable one. The cell has one defect for about 100 O, and a uniform background cancels any charge. Its O are matched to the perfect film's by the least movement, which also names any vacant site, and a distance from the defect is from the nearest of that site and its H. r²SCAN and LAK are meta-GGAs, and HSE06 is a screened hybrid. A quadrupole coupling, as NMR sees it, is C_Q = eQV_zz/h, where V_zz is the largest principal value in size of the electric field gradient at the nucleus, with the atoms at rest and no spin. η is that tensor's asymmetry, from 0 to 1, and near 1 the sign of C_Q means little. Q is 2.85783 for ²H, −25.58 for ¹⁷O, 772 for ¹¹⁵In, 107 for ⁷¹Ga and 122 for ⁶⁷Zn, in mb (Pyykkö, Mol. Phys. 116, 1328, 2018), the last good to 8%. The cores are frozen, so their polarisation is left out. The atoms described are any H, any hydroxyl's O, the nearest metal to any H on metal and, where electrons are trapped, the nearby metal or pair of metals whose spheres gain most s electrons in r²SCAN. Beside an H, those must also match the metals that hold the electrons in our DFT code. If that leaves no O or no metal, the most changed one is added, which is that within 4 Å whose 1s level the defect moves most, up or down. In, Ga and Zn count as bonded to O within 2.65, 2.35 and 2.5 Å, and to H within 2.45, 2.2 and 2.25, and H to O within 1.3.", "film's_making": "The film is modelled by 8 cubic, periodic and stoichiometric cells of 168 atoms, with no surface and no hydrogen of their own. A learned potential cooled each from a melt, at 10 K/ps from 1,900 to 700 K, at no pressure. r²SCAN relaxed the cells to zero pressure, though a cube keeps a shear stress of about 1 GPa, and aged them: it put a vacancy (neutral, and +2) or a proton at each O, or a hydride beside each metal atom, relaxed, undid that and relaxed again, and kept any form that was over 0.04 eV lower with no O–O or metal–metal bond. A wider search can still find lower ones. A sputtered or ALD film isn't made so, and its structure may differ.", "known_errors": "Against PySCF's r²SCAN with all electrons in 11 small molecules, the gradients at In, Ga and Zn were on average 10 to 12% too small with the usual potentials, and 2 to 4% with semicore ones, which free the next s and p shells. With either they were about 4% too small at O, and 3% too large at H. In four cells of amorphous InGaZnO₄, semicore potentials raised In's by 10%, Ga's by 9% and Zn's by 4%. No value here is corrected for that. In five defects' cells with the usual potentials, a cutoff of 600 eV or four k-points moved an element's in r²SCAN by under 1% on average. No larger cell was tried, and no second code has repeated a film.", "lab_check": "Against seven measured couplings of Zn, Ga and O in crystalline oxides and hydroxides, r²SCAN's median miss was 20%, which misses our bar of 15%, LAK's 20% and HSE06's 18%. r²SCAN's were 20 to 26% too small at three Ga, 43% at the one Zn, and up to 17% too large at three O. With semicore potentials, which we tried afterwards, its median miss was 18%. We found none at In or H, or in a film.", "series": "Quadrupole couplings: added H atoms in amorphous InGaZnO₄", "cell": {"name": "cell 6, site 149", "atoms_with_no_defect": "In24 Ga24 Zn24 O96", "side_Å": 12.75, "film's_density_g/cm³": 5.84}, "charge": "−1", "hydrogen_is": "a hydroxyl", "atoms_within_4_Å_of_the_defect_or_described_below,_by_their_numbers_in_this_cell,_xyz_in_Å": "H 168: 0.00 0.00 0.00; O 159: 0.27 0.76 -0.56; O 78: -0.60 -1.06 1.20; Zn 54: 1.64 0.18 -1.85; Ga 26: 0.48 -0.32 2.49; Ga 27: -1.56 1.84 -1.05; Zn 57: 0.68 2.52 0.61; O 149: -2.54 0.02 -0.98; O 129: 0.34 1.49 2.34; O 153: -2.00 1.85 0.96; In 4: -2.70 -0.19 1.21; Ga 33: -1.31 -2.64 0.46; O 98: 0.63 -1.20 -2.79; O 144: -1.25 -2.67 -1.34; In 19: -1.64 -1.02 -2.65; O 115: 2.26 -0.80 2.40; O 114: -0.41 3.32 -0.86; O 112: -1.43 1.53 -2.92; Zn 69: 0.64 -2.99 -1.94; O 162: 2.12 -2.90 -0.53; O 166: 2.48 2.86 -0.39; O 121: 3.59 0.07 -1.64; Zn 48: 1.17 3.24 -1.97; O 86: 1.45 1.76 -3.25; Zn 71: -1.73 -0.73 -5.18", "about_this_form": ["In r²SCAN this form's highest filled level lies over the conduction edge or within 0.3 eV of it, so in a larger cell the band may take its electrons.", "Its H is bonded as at charge +1, and metals nearby trap the two further electrons. Except in Ga-rich films with no In, such forms nearly always lie over their site's form at +1 in HSE06, even with the Fermi level at the conduction edge.", "The film doesn't go back once this defect is undone, so its changes include a lasting rearrangement."], "nuclei": [{"nucleus": "²H of atom 168", "is": "a hydroxyl's H", "neighbours_(and_how_many_O_each_metal_has)": "nearest O at 0.983 and 1.71 Å; its O has Zn at 1.97 Å (4 O), Zn at 2.15 Å (5 O), Ga at 2.18 Å (6 O)", "C_Q_MHz": {"r²SCAN": 0.23, "LAK": 0.229, "HSE06": 0.231}, "η": {"r²SCAN": 0.02, "LAK": 0.02, "HSE06": 0.02}}, {"nucleus": "¹⁷O of atom 159", "is": "a hydroxyl's O", "neighbours_(and_how_many_O_each_metal_has)": "Zn at 1.97 Å (4 O), Zn at 2.15 Å (5 O), Ga at 2.18 Å (6 O); H at 0.983 Å", "from_the_defect_Å": 0.98, "in_the_perfect_film": "Ga at 1.83 Å (4 O), Zn at 1.89 Å (4 O), Zn at 2.05 Å (5 O)", "moved_from_there_Å": 0.72, "in_the_perfect_film_in_r²SCAN": {"C_Q_MHz": 3.85, "η": 0.77}, "C_Q_MHz": {"r²SCAN": -4.57, "LAK": -4.83, "HSE06": -4.66}, "η": {"r²SCAN": 0.79, "LAK": 0.72, "HSE06": 0.79}}, {"nucleus": "¹¹⁵In of atom 19", "is": "a metal with a share of the trapped electrons", "neighbours": "O at 2.14, 2.16, 2.28 and 2.58 Å; nearest metal Zn at 2.55 Å", "from_the_defect_Å": 3.28, "in_the_perfect_film": "O at 2.10, 2.10, 2.11, 2.16 and 2.17 Å; nearest metal Zn at 2.98 Å", "moved_from_there_Å": 0.33, "s_electrons_gained_in_r²SCAN": 0.17, "in_the_perfect_film_in_r²SCAN": {"C_Q_MHz": -109, "η": 0.98}, "C_Q_MHz": {"r²SCAN": -371, "LAK": -383, "HSE06": -393}, "η": {"r²SCAN": 0.62, "LAK": 0.59, "HSE06": 0.61}}, {"nucleus": "⁶⁷Zn of atom 71", "is": "a metal with a share of the trapped electrons", "neighbours": "O at 1.99, 2.02 and 2.03 Å; nearest metal In at 2.55 Å", "from_the_defect_Å": 5.51, "in_the_perfect_film": "O at 1.94, 1.99, 1.99 and 1.99 Å; nearest metal Zn at 2.93 Å", "moved_from_there_Å": 0.24, "s_electrons_gained_in_r²SCAN": 0.08, "in_the_perfect_film_in_r²SCAN": {"C_Q_MHz": -13.8, "η": 0.31}, "C_Q_MHz": {"r²SCAN": -12.1, "LAK": -13.1, "HSE06": -13.1}, "η": {"r²SCAN": 0.32, "LAK": 0.35, "HSE06": 0.38}}], "other_atoms_within_4_Å": {"columns": "the atom (and its neighbours), its distance from the defect in Å, C_Q in MHz in the perfect film in r²SCAN, the same here in r²SCAN, LAK and HSE06, and η here in r²SCAN", "rows": ["O 78 (InGa2) 1.71 4.98 -4.83 -4.57 -5.01 0.59", "Zn 54 (4 O) 2.48 20.3 19.3 19.6 19.8 0.78", "Ga 26 (4 O) 2.56 9.0 7.9 8.0 8.3 0.47", "Ga 27 (6 O, was 5 O) 2.63 21.8 16.3 16.7 16.9 0.56", "Zn 57 (5 O) 2.68 15.4 16.4 16.8 16.6 0.79", "O 149 (In3Ga) 2.72 1.46 1.56 1.45 1.66 0.10", "O 129 (InGaZn2) 2.79 2.39 -2.67 -2.54 -2.75 0.80", "O 153 (In3Ga) 2.89 -2.51 -2.27 -2.17 -2.31 0.57", "In 4 (6 O) 2.97 168 186 184 196 0.42", "Ga 33 (4 O) 2.98 18.9 18.8 18.8 19.7 0.44", "O 98 (InZn3) 3.11 -1.27 1.15 1.12 1.23 0.85", "O 144 (InGaZn) 3.24 -3.19 -3.43 -3.19 -3.60 0.71", "O 115 (In2GaZn) 3.39 -2.81 -3.25 -3.06 3.42 1.00", "O 114 (GaZn2) 3.46 -3.24 -2.74 -2.52 -2.86 0.93", "O 112 (InGa2Zn, was InGa2) 3.59 5.72 -4.10 -3.93 -4.32 0.07", "Zn 69 (4 O) 3.62 -19.7 21.5 21.9 21.9 0.95", "O 162 (InGaZn) 3.63 5.52 5.54 5.12 5.80 0.78", "O 166 (InGaZn2) 3.81 3.64 2.61 2.37 2.79 0.60", "O 121 (InZn3) 3.95 2.99 3.19 2.96 3.32 0.34", "Zn 48 (4 O) 3.97 19.5 19.3 19.7 19.7 0.41", "O 86 (Ga2Zn2) 3.97 -2.93 -2.58 -2.49 -2.66 0.49"]}, "run_times": ["r²SCAN ground state, with core levels and field gradients, in VASP, 2 runs (168 to 169 atoms): 497 to 749 s each on 16 vCPUs (AMD EPYC, Intel Xeon).", "LAK ground state, with core levels and field gradients, in VASP (169 atoms): 680 s on 16 vCPUs (Intel Xeon).", "HSE06 ground state, with core levels and field gradients, in VASP (169 atoms): 3,274 s on 16 vCPUs (AMD EPYC)."]}